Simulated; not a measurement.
{"formula": "C3H5CuIN3S", "space_group": "P2_1/c", "property": "orbital make-up of the electronic states", "method": {"name": "r²SCAN+rVV10, with Löwdin's projections of the states", "program": "our DFT code", "known_error": "In our tests on 61 crystals, our DFT code and VASP agreed within 0.05 eV on a centre and 1 point on a share nine times in ten, but another choice of orbitals often changes a share by 10 to 60% of itself, and typically moves a centre by 0.1 eV, or by 0.3 for an early metal's d and 0.7 for a metal's p."}, "notes": ["Our DFT code projects the states on free atoms' orbitals, made orthogonal by Löwdin's method, and our own script averages over energy, so counts and shares are approximate.", "A shell's centre is the mean energy of the middle 80% of its filled states, over all its element's atoms, and its marks are the means around their 10% and 90% points. Its count includes its share of the bonds, so a formally empty shell has one too.", "Energies are from the valence-band top, and states are counted down to −12 eV. A shell may have gaps between its marks, so its centre is a mean and needn't be a level. Weight in a distant band can pull a mark far out, and the centre too.", "The shares of the highest filled and the lowest empty state are means over any states that are degenerate with them. Those within 0.3 eV can differ, since a flatter band nearby can outweigh that state.", "The rest of the states lies in shells that aren't named, such as most elements' outer s, or in no orbital, as between the atoms. Most metals' empty p shells aren't projected on, so their neighbours' counts and shares take in part of that weight.", "These states are calculated without spin–orbit coupling, which would split I 5p.", "The remaining notes are on the crystal's structure and ground state.", "r²SCAN binds monovalent Cu in halides too weakly against divalent Cu and the metal, by 0.3 to 0.5 eV for each Cu atom in our tests against measurement. So it makes the real CuCl, CuBr and CuI unstable, and halides with less Cu too stable.", "r²SCAN+rVV10 puts Cu's and Ag's filled d levels too high, so such a compound's gap is typically 0.6 to 1.1 eV too narrow, and can close."], "caution": "Some of these results are doubtful; see the notes after them.", "structure": {"cell": {"a": 5.662, "b": 13.086, "c": 10.913, "beta": 114.9}, "sites": [["Cu", "4e", 0.2288, 0.0009, 0.4871], ["C", "4e", 0.2505, 0.7212, 0.2349], ["C", "4e", 0.3739, 0.1155, 0.254], ["C", "4e", 0.4099, 0.133, 0.0628], ["N", "4e", 0.1868, 0.0647, 0.1528], ["N", "4e", 0.2075, 0.0744, 0.0335], ["N", "4e", 0.4826, 0.6603, 0.3047], ["H", "4e", 0.0497, 0.0168, 0.1581], ["H", "4e", 0.1689, 0.7403, 0.3061], ["H", "4e", 0.1101, 0.6774, 0.1506], ["H", "4e", 0.3005, 0.7083, 0.6978], ["H", "4e", 0.4832, 0.1583, 0.9914], ["S", "4e", 0.4367, 0.1242, 0.4203], ["I", "4e", 0.179, 0.0893, 0.6921]], "relaxed_in": "r²SCAN+rVV10", "starting_structure": "a measured one from the Crystallography Open Database"}, "values": {"filled_shells": {"Cu 3d": {"electrons_per_atom": 9.8, "centre_eV": -1.28, "lower_mark_eV": -3.0, "upper_mark_eV": -0.2}, "C 2p": {"electrons_per_atom": 2.4, "centre_eV": -6.82, "lower_mark_eV": -9.9, "upper_mark_eV": -3.5}, "N 2p": {"electrons_per_atom": 3.0, "centre_eV": -6.57, "lower_mark_eV": -10.9, "upper_mark_eV": -3.2}, "H 1s": {"electrons_per_atom": 0.6, "centre_eV": -7.37, "lower_mark_eV": -10.9, "upper_mark_eV": -4.7}, "S 3p": {"electrons_per_atom": 4.4, "centre_eV": -3.71, "lower_mark_eV": -7.0, "upper_mark_eV": -0.5}, "I 5p": {"electrons_per_atom": 5.6, "centre_eV": -2.36, "lower_mark_eV": -3.8, "upper_mark_eV": -0.5}}, "shares_within_0.3_eV_of_the_valence_band_top_percent": {"Cu 3d": 57, "S 3p": 18, "I 5p": 15, "N 2p": 5, "C 2p": 1, "the rest": 3}, "shares_within_0.3_eV_of_the_conduction_band_bottom_percent": {"C 2p": 39, "N 2p": 39, "S 3p": 4, "H 1s": 2, "Cu 3d": 1, "I 5p": 1, "the rest": 14}, "shares_of_the_highest_filled_state_percent": {"Cu 3d": 52, "I 5p": 27, "S 3p": 17, "N 2p": 2, "C 2p": 1, "the rest": 1}, "shares_of_the_lowest_empty_state_percent": {"N 2p": 40, "C 2p": 37, "S 3p": 4, "H 1s": 2, "Cu 3d": 1, "I 5p": 1, "the rest": 15}}, "ground_state": {"method": "r²SCAN+rVV10", "program": "our DFT code", "energy_above_hull_meV_per_atom": 214, "magnetic_order": "none"}, "notes_on_the_results": {"notes": ["What a shell has below the lowest energy that is counted, as in the 2s bands of N, O and F, is left out, so its count can be short. That limit may run through a band here, so the marks and centres of N 2p and H 1s may depend on it."]}, "run_times": {"this_property": ["Our DFT code, r²SCAN+rVV10 single point with density of states (56 atoms, 45 k-points, 300-point k-mesh for the density of states): 4.5 min on 16 vCPUs (AMD EPYC)."]}}